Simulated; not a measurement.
{"formula": "In2CrPuO8", "space_group": "Cmmm", "property": "Bader charges", "method": {"name": "r²SCAN+U (U = 1 eV on Cr and 1 eV on Pu), with Bader's analysis of the density", "program": "our DFT code", "known_error": "In our tests on over 100 crystals, our DFT code's and VASP's mean charges of an element differed by 0.01 e in the median, and by about 0.3 e at most, in perchlorates, where our DFT code's match a calculation with all the electrons."}, "notes": ["Sites are numbered by element in the order of the structure's list, and are given only where an element's atoms differ by 0.05 e or more.", "A Bader charge is not an oxidation state: in a salt it's usually smaller, and in an alloy it also counts how the atoms share the space.", "Our own script averages the atoms' charges, and gives any maximum of the density on a bond between two like atoms of a non-metal or metalloid to those atoms.", "The values leave out spin–orbit coupling.", "The remaining notes are on the crystal's structure and ground state.", "In our tests on oxides, the gap in r²SCAN with a U missed measured ones by 0.5 eV on average, and was about as often too wide as too narrow.", "r²SCAN+U can choose the wrong magnetic order, or give one to a crystal that really has none."], "caution": "The crystal's structure or ground state is in some doubt; see the notes after the results.", "values": {"mean_charges_e": {"In": 2.02, "Cr": 2.11, "Pu": 2.69, "O": -1.11}, "charges_of_unlike_sites_e": {"O1": -1.12, "O2": -1.14, "O3": -1.08}, "mean_basin_volumes_Å3": {"In": 11.4, "Cr": 7.1, "Pu": 14.2, "O": 13.0}}, "structure": {"cell": {"a": 6.7, "b": 6.882, "c": 6.425}, "sites": [["In", "4k", 0, 0, 0.2375], ["Cr", "2b", 0.5, 0, 0], ["Pu", "2c", 0.5, 0, 0.5], ["O", "4g", 0.2224, 0, 0], ["O", "4h", 0.1965, 0, 0.5], ["O", "8n", 0, 0.3181, 0.2365]], "relaxed_in": "r²SCAN+U (U = 1 eV on Cr and 1 eV on Pu)", "starting_structure": "a calculated one from the Alexandria database"}, "ground_state": {"method": "r²SCAN+U", "program": "our DFT code", "energy_above_hull_meV_per_atom": 127, "magnetic_order": "ferromagnetic"}, "notes_on_the_results": {"notes": ["The remaining notes are on the crystal's structure and ground state.", "The ground state's moments on plutonium are the spins alone, without the orbital moments that spin–orbit coupling brings. The real moments on plutonium, and their order, may be quite different, or they may vanish.", "The gap depends on the magnetic order: on the k-points of the final runs in r²SCAN+U, an order with opposed spins at +1.9 meV per Cr or Pu atom has a gap about 0.3 eV wider than the given order's."]}, "run_times": {"this_property": ["Our DFT code, r²SCAN+U single point with Bader charges (12 atoms, 256 k-points, spin-polarised): 2.0 min on 4 vCPUs (Intel Xeon)."]}}